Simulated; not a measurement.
{"formula": "Hf2RuAu3", "space_group": "P4mm", "property": "optical response and colour of a metal", "method": {"name": "r²SCAN", "program": "dft", "known_error": "In our tests on 21 metals, its reflectance near 633 nm missed the measured one by 4 percentage points in the median, but by 19 to 28 in copper, TiN and AuAl₂, and in an earlier test by 38 in VN."}, "notes": ["The spectrum is that of independent particles, without local fields or spin–orbit coupling. The free electrons' damping isn't calculated, but taken as 0.1 eV. The transitions between bands are smeared by 0.1 eV, and their lifetimes, which would smooth peaks and dips, are left out.", "A reflectance is a flat surface's at normal incidence, and the colour is that of its mirror reflection in daylight. They and ε are means over polarisations. The film is free-standing and has that mean ε, and the sunlight is AM1.5G. The sphere is far smaller than the wavelength, and a value for a range is a mean over photon energy. The dip is the lowest clear local minimum from 390 to 750 nm, and its place is only rough.", "r²SCAN puts the filled d bands of Au too high, so any transitions from them begin too low, in a true metal by some tenths of an eV.", "The lowest plasmon is taken as the first energy at which ε₁ rises through zero with an ε₂ under 2, or under 5 if that zero is sharp. The strongest peak of energy loss can lie far higher. Over 8 eV ε₁ often grazes zero, so the plasmon can be many eV wide, and another zero could have counted. Its energy hasn't been tested against measurement."], "values": {"unscreened_plasma_energy_of_free_electrons_eV": 2.88, "least_unscreened_plasma_energy_over_polarisations_eV": 2.82, "polarisation_of_plasmon_and_onset": "none, as they are those of the mean ε", "lowest_plasmon_eV": 12.31, "interband_onset_eV": null, "reflectance_percent": {"450 nm": 50, "550 nm": 48, "633 nm": 45, "650 nm": 45}, "permittivity_at_633_nm": {"ε1": 16, "ε2": 15}, "dip_in_reflectance": {"wavelength_nm": 690, "reflectance_percent": 44}, "interband_ε2": {"0.5 eV": 14, "0.75 eV": 24, "1 eV": 23, "1.25 eV": 24, "1.5 eV": 16, "2 eV": 16, "3 eV": 25, "5 eV": 11}, "colour_CIELAB": {"L*": 75, "a*": 0, "b*": -2, "C*": 2}, "sunlight_absorbed_by_an_opaque_piece_percent": 51, "daylight_through_a_10_nm_film_percent": 22, "width_of_hyperbolic_range_eV": 0.0, "absorption_of_a_small_sphere_in_water_um2_per_um3": {"400 to 700 nm": 8.0, "700 to 1350 nm": 4.4}, "mean_interband_ε2_from_800_to_2500_nm": 22}, "structure": {"cell": {"a": 3.492, "c": 8.739}, "sites": [["Hf", "1a", 0, 0, 0], ["Hf", "1b", 0.5, 0.5, 0.4775], ["Ru", "1a", 0, 0, 0.3264], ["Au", "1a", 0, 0, 0.6557], ["Au", "1b", 0.5, 0.5, 0.1538], ["Au", "1b", 0.5, 0.5, 0.828]], "relaxed_in": "r²SCAN", "starting_structure": "a calculated one from the Open Quantum Materials Database"}, "ground_state": {"method": "r²SCAN", "program": "dft", "energy_above_hull_meV_per_atom": 56, "magnetic_order": "none"}, "notes_on_the_results": {"notes": ["The free electrons' plasma energy is 2.88 eV (2.8 across c and 3.0 along c). The mean ε₁ first rises through zero at 0.43 eV, but with an ε₂ of 21 that is too damped to count as a plasmon. The lowest zero that is sharp, or has little loss, is the plasmon at 12.31 eV.", "Up to 8 eV, the mean ε₂ of the transitions between bands has local peaks of 24 at 1.2 eV and 26 at 3.0 eV. It is already over 1 at 0.3 eV, the lowest energy that is looked at, so no onset is given. A clear window, in which it stays under 1 just above the plasmon, is looked for only where the plasmon lies under 5 eV.", "The absorption of a small sphere of it in water has no strong, clear peak between 0.5 and 5 eV, but rises to 46 μm² per μm³ by 5 eV. The sphere's plasmon needs ε₁ near −3.5 and a small ε₂.", "From 3.68 eV to 4.13 eV, ε₁ is negative for one polarisation and positive for another, and that is the widest of several such stretches. But to count as hyperbolic it has to be larger in size than ε₂ in both, and no such range is 0.05 eV wide. Within that stretch it comes nearest at 3.96 eV, where ε is 2.8 + 14i across c and −1.5 + 14i along c."]}, "run_times": {"this_property": ["r²SCAN single point with independent-particle optics (6 atoms, 588 k-points, 147-point k-mesh for the optics, 110 bands, k·p interpolation between the k-points): 76 s on 4 vCPUs (AMD EPYC)."]}}